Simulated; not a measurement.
{"formula": "Cu3NbSe2S2", "space_group": "Cmm2", "property": "band gap under pressure", "method": {"name": "r²SCAN, from cells of slightly less and more volume with the shape and atoms relaxed, at 0 K", "program": "dft", "known_error": "In our tests of r²SCAN on nine mostly stiff crystals without moments, the gap's dE/d ln V was on average 1.0 eV from the measured one and its dE/dP 7 meV per GPa, though a soft crystal's error per GPa can be many times that."}, "notes": ["The remaining notes are on the crystal's structure and ground state.", "r²SCAN puts Cu's and Ag's filled d levels too high, so such a compound's gap is typically 0.6 to 1.1 eV too narrow, and can close."], "caution": "Some of these results are doubtful; see the notes after them.", "structure": {"cell": {"a": 7.763, "b": 8.004, "c": 5.568}, "sites": [["Cu", "2a", 0, 0, 0], ["Cu", "4c", 0.25, 0.25, 0.4815], ["Nb", "2a", 0, 0, 0.4952], ["Se", "4d", 0.2585, 0, 0.7445], ["S", "4e", 0, 0.2344, 0.2519]], "relaxed_in": "r²SCAN", "starting_structure": "a calculated one from the Materials Project"}, "values": {"gap_slope_with_pressure_meV_per_GPa": -11.3, "gap_slope_with_log_volume_eV": 0.46, "least_direct_gap_slope_with_log_volume_eV": 0.82, "hydrostatic_bulk_modulus_GPa": 41.1}, "ground_state": {"method": "r²SCAN", "program": "dft", "energy_above_hull_meV_per_atom": 0, "band_gap_eV": 1.63, "magnetic_order": "none"}, "notes_on_the_results": {"notes": ["With 2% less and more volume (steps of 0.02 in ln V), and the shape and atoms relaxed, the pressure changes by +0.86 and −0.79 GPa, which is a bulk modulus of 41.1 GPa. Each 1% of volume changes a by 0.29%, b by 0.37% and c by 0.34%.", "The r²SCAN gap changes by −10 meV when squeezed and by +8 meV when stretched, so dE/d ln V is 0.46 eV and dE/dP is −11.3 meV per GPa.", "The least direct gap changes by −18 meV when squeezed and by +15 meV when stretched, so its dE/d ln V is 0.82 eV and its dE/dP is −20.0 meV per GPa.", "A slope of under 1 eV in the volume is within the method's error, so even its sign is unsure."]}, "run_times": {"this_property": ["r²SCAN relaxation in a fixed cell, 6 runs (8 atoms, 240 k-points): from 11 s (1 step) to 21 s (5 steps) on 16 vCPUs (AMD EPYC), summing to 93 s.", "r²SCAN single point with band energies, 3 runs (8 atoms, 48 k-points): from 16 s (bands at 42 k-points) to 22 s (bands at 48 k-points) on 4 vCPUs (AMD EPYC), summing to 59 s.", "Together these used 29 vCPU-minutes."]}}